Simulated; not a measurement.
{"formula": "La4SiBiTe2", "space_group": "P2/m", "property": "electric field gradients and quadrupole couplings", "method": {"name": "r²SCAN+rVV10", "program": "dft", "known_error": "In our tests on 74 crystals, 83 quadrupole couplings of various elements lay typically 10% from the measured ones, and within 25% four times in five, though small ones can be far off."}, "notes": ["The gradients are for atoms at rest. Vzz is the tensor's principal value of largest size. A coupling is the size of eQVzz/h, for the isotope's tabulated quadrupole moment Q (Stone, IAEA, INDC(NDS)-0833, 2021, and for Bi arXiv:2503.19488). A site's number counts its element's sites in the structure's order. The gradients are calculated with harder PAW data than usual, which can change the gradients at elements other than Bi by about a tenth.", "Spin–orbit coupling is left out, which can move the gradients at and beside Bi and Te. In our tests it moved some heavy elements' by next to nothing, and Bi's in Bi₂Se₃ by over half."], "caution": "Some of these results are doubtful; see the notes after them.", "structure": {"cell": {"a": 7.922, "b": 4.551, "c": 7.934, "beta": 109.25}, "sites": [["La", "2m", 0.2367, 0, 0.7595], ["La", "2n", 0.23, 0.5, 0.2314], ["Si", "1a", 0, 0, 0], ["Bi", "1f", 0, 0.5, 0.5], ["Te", "1e", 0.5, 0.5, 0], ["Te", "1g", 0.5, 0, 0.5]], "relaxed_in": "r²SCAN+rVV10", "starting_structure": "a calculated one from the Alexandria database"}, "values": {"sites": {"La1": {"Vzz_1e21_V_per_m2": -1.4, "asymmetry": 0.17, "isotope": "139La", "quadrupole_coupling_size_MHz": 6.99, "highest_NQR_line_MHz": 1.49}, "La2": {"Vzz_1e21_V_per_m2": 1.37, "asymmetry": 0.42, "isotope": "139La", "quadrupole_coupling_size_MHz": 6.85, "highest_NQR_line_MHz": 1.44}, "Si": {"Vzz_1e21_V_per_m2": 0.39, "asymmetry": 0.11}, "Bi": {"Vzz_1e21_V_per_m2": 4.87, "asymmetry": 0.63, "Vzz_axis": "at 52° to its shortest bond (to La)", "isotope": "209Bi", "quadrupole_coupling_size_MHz": 49.6, "highest_NQR_line_MHz": 8.01}, "Te1": {"Vzz_1e21_V_per_m2": -1.74, "asymmetry": 0.89}, "Te2": {"Vzz_1e21_V_per_m2": 2.7, "asymmetry": 0.56}}}, "ground_state": {"method": "r²SCAN+rVV10", "program": "dft", "energy_above_hull_meV_per_atom": 19, "magnetic_order": "none"}, "notes_on_the_results": {"notes": ["By Löwdin's projections, Bi's p orbital along the axis of Vzz holds 1.29 electrons, and the two across it 1.27 each on average. These counts move charge from anions to cations, so they compare only between sites with like neighbours, and to about 0.03 electron. In our tests an imbalance of under 0.2 electron followed the gradient poorly.", "At La1, La2, Si, Te1 and Te2, a coarser mesh of k-points may change the gradient by up to a quarter, or by 0.04 × 10²¹ V/m² where it is small.", "Where the asymmetry is near 1, Vzz's sign and axis say little."]}, "run_times": {"this_property": ["r²SCAN+rVV10 single point with electric field gradients, 2 runs (8 atoms, 800 eV cutoff): 71 s (686 k-points) and 1.7 min (1,458 k-points) on 16 vCPUs (AMD EPYC).", "r²SCAN+rVV10 single point (8 atoms, 336 k-points): 21 s on 16 vCPUs (AMD EPYC).", "Together these used 52 vCPU-minutes."]}}